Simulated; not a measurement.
{"formula": "YIr2B2", "space_group": "Fddd", "property": "surface energy and work function", "of": {"face": "(1 1 1)", "termination": "Y, with B at 0.31 Å beneath it as cut"}, "method": {"name": "r²SCAN on a slab", "program": "dft", "known_error": "In our r²SCAN tests, work functions were 0.2 eV too low on average and up to 0.7 (37 faces of 16 crystals), and five elements' mean surface energies within 21% of measurement; compounds' are untested."}, "notes": ["The surface stress is rough: in our test on one face of a metal, it went from 0.8 to 1.9 N/m with the mesh and the thickness.", "The cut breaks 24.6 Y–B (2.96 to 3.36 Å), 18.5 Y–Ir (3.04 to 3.22 Å), 6.2 Ir–B (2.06 Å) and 3.1 Ir–Ir (2.74 Å) bonds per nm², for the two new faces together.", "The slab is bare and stoichiometric. A learned potential (PET-OMat) chose its cut and starting positions, from which r²SCAN relaxed it. A reconstruction may have been missed, and no other thickness was tried.", "The values leave out spin–orbit coupling."], "values": {"surface_energy_J_per_m2": 1.67, "work_function_eV": 3.48, "tensile_surface_stress_averaged_over_directions_N_per_m": 0.8, "outer_atoms_move_out_from_slab_middle_A": {"Y": -0.26}}, "structure": {"origin_choice": 2, "cell": {"a": 5.825, "b": 9.28, "c": 10.778}, "sites": [["Y", "8a", 0.125, 0.125, 0.125], ["Ir", "16g", 0.125, 0.125, 0.497], ["B", "16f", 0.125, 0.4442, 0.125]], "relaxed_in": "r²SCAN", "starting_structure": "a measured one from the Crystallography Open Database", "slab": {"atoms": 30, "thickness_A": 13.5, "surface_cell": {"a": 5.48, "b": 6.13, "gamma": 104.6}}}, "ground_state": {"method": "r²SCAN", "program": "dft", "energy_above_hull_meV_per_atom": 0, "magnetic_order": "none"}, "run_times": {"this_property": ["The learned potential PET-OMat, first guess at the structure, which DFT may not use (10 atoms): 9 s on 4 vCPUs (AMD EPYC).", "The learned potential PET-OMat, screening and relaxations of candidate slabs, 3 runs (at most 112 atoms): from 48 s (1 face) to 4.5 min (13 faces) on 16 vCPUs (AMD EPYC), summing to 6.2 min.", "r²SCAN relaxation in a fixed cell, 4 runs (cell with vacuum): from 43 s (30 atoms, 42 k-points, 6 steps) to 2.2 min (60 atoms, 28 k-points, 9 steps) on 16 vCPUs (AMD EPYC), summing to 4.9 min.", "r²SCAN single point, 8 runs: from 18 s (10 atoms, 1,300 k-points) to 1.8 min (60 atoms, 60 k-points, cell with vacuum) on 16 vCPUs (AMD EPYC), summing to 6.1 min.", "Together these used 4.6 vCPU-hours.", "These runs were for 4 cuts of its faces together."]}}